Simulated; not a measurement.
{"formula": "Na2MnRh2S6", "space_group": "C2/m", "property": "refractive index and optical absorption", "method": {"name": "r²SCAN by independent particles, moved to HSE06's gap, without excitons, local fields, phonons or spin–orbit coupling", "program": "dft", "known_error": "We have no test on magnets, and in our tests on 54 other crystals with direct gaps over 1.2 eV, it missed the refractive index measured below the gap by 3% on average."}, "notes": ["In a magnet one shift for all transitions is crude, and those within an ion's own shell, which colour many such crystals, are missing.", "The onsets share the error of HSE06's gap. In our tests on 44 magnetic insulators of 3d metals, HSE06 missed the measured gap, mostly an edge of absorption, by 0.7 eV on average, and was usually too wide.", "The remaining notes are on the crystal's structure and ground state.", "r²SCAN can choose the wrong magnetic order, or give one to a crystal that really has none."], "caution": "The crystal's structure or ground state is in some doubt; see the notes after the results.", "values": {"refractive_index_at_long_wavelengths": 3.15, "electronic_permittivity": 9.95, "refractive_index_at_589_nm": 3.21, "refractive_index_at_589_nm_by_polarisation": {"perpendicular to the ab plane": 2.35, "along a": 3.54, "along b": 3.57}, "birefringence_at_long_wavelengths": 0.741, "birefringence_at_589_nm": 1.215, "abbe_number": null, "onset_of_direct_absorption_at_1_per_μm_eV": 1.53, "onset_above_band_gap_eV": 0.14, "onset_of_direct_absorption_at_10_per_μm_eV": 1.63, "direct_absorption_at_589_nm_per_μm": 12, "efficiency_of_an_ideal_solar_cell_0.5_μm_thick_by_direct_absorption_percent": 27.9}, "structure": {"cell": {"a": 6.089, "b": 10.555, "c": 6.834, "beta": 107.46}, "sites": [["Na", "4g", 0, 0.1667, 0], ["Mn", "2c", 0, 0, 0.5], ["Rh", "4h", 0, 0.3325, 0.5], ["S", "4i", 0.2652, 0, 0.3088], ["S", "8j", 0.2297, 0.1657, 0.6904]], "relaxed_in": "r²SCAN", "starting_structure": "a calculated one from the Alexandria database"}, "ground_state": {"method": "r²SCAN", "program": "dft", "energy_above_hull_meV_per_atom": 5, "magnetic_order": "antiferromagnetic"}, "notes_on_the_results": {"notes": ["Every transition is moved up by 0.52 eV, which makes the least direct gap 1.53 eV, as in HSE06. The band gap in HSE06 is 1.39 eV, and without phonons nothing is absorbed between the two.", "The transition across r²SCAN's least direct gap is weak: its Kane energy 2|p|²/m is 0.30 eV, as a mean over polarisations. The first transition at that point whose mean Kane energy is 1 eV or more lies 1.35 eV higher. But absorption is strong just above that gap, so the transition across the least direct gap doesn't describe the edge.", "Some polarisation reaches 1 per μm at 1.53 eV, and at 1.63 eV all of them do, a spread of 0.10 eV. The first polarisation lies at 38° from a and the last at 22° from c, 88° apart.", "Up to 9 eV, the mean ε₂, smoothed by 0.1 eV, has peaks of 6.9 at 1.9 eV, 10 at 2.5 eV, 13 at 3.7 eV and 4.9 at 6.8 eV.", "Light of 589 nm lies above the direct gap, so the index there is the real part of a complex one, which we haven't tested and which can change fast with the wavelength. The mean index doesn't rise from 656 nm to 486, where it is 3.78 and 3.32, so it has no Abbe number.", "Sunlight (AM1.5G) offers 33.2 mA/cm² above the band gap of 1.39 eV, of which a film 500 nm thick on a mirror, with no reflection at its front, absorbs 27.8 by direct transitions. With only the radiative loss of a perfect absorber with that gap, a film's efficiency would be 27.9%.", "The remaining notes are on the crystal's structure and ground state.", "Without a U, the gap in r²SCAN of a compound with moments on an open d shell can be several times too narrow."]}, "run_times": {"this_property": ["HSE06 single point with band energies (22 atoms, 24 k-points, bands at 4 k-points, spin-polarised): 48 s on 16 vCPUs (AMD EPYC).", "PBEsol+U single point (22 atoms, 9 k-points, spin-polarised): 16 s on 4 vCPUs (Intel Xeon).", "HSE06 single point (22 atoms, 24 k-points, spin-polarised): 33 s on 16 vCPUs (AMD EPYC).", "r²SCAN single point with independent-particle optics (22 atoms, 96 k-points, 48-point k-mesh for the optics, 215 bands, k·p interpolation between the k-points, spin-polarised): 2.4 min on 16 vCPUs (Intel Xeon).", "r²SCAN single point with independent-particle optics (22 atoms, 96 k-points, 1 k-point for the optics, 61 empty bands, spin-polarised): 47 s on 16 vCPUs (AMD EPYC).", "Together these used 74 vCPU-minutes."]}}